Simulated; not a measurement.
{"formula": "Ca5Cu2Au", "space_group": "I4/mcm", "property": "electric field gradients and quadrupole couplings", "method": {"name": "r²SCAN", "program": "dft", "known_error": "These runs use's own PAW data, which differ from the ground state's."}, "notes": ["The gradients are for atoms at rest. Vzz is the tensor's principal value of largest size. A coupling is the size of eQVzz/h, for the isotope's tabulated quadrupole moment Q (Stone, IAEA, INDC(NDS)-0833, 2021). A site's number counts its element's sites in the structure's order.", "Spin–orbit coupling is left out, which can move the gradients at and beside Au. In our tests it moved some heavy elements' by next to nothing, and Bi's in Bi₂Se₃ by over half."], "caution": "Some of these results are doubtful; see the notes after them.", "structure": {"cell": {"a": 7.63, "c": 14.758}, "sites": [["Ca", "4c", 0, 0, 0], ["Ca", "16l", 0.174, 0.674, 0.1437], ["Cu", "8h", 0.3891, 0.8891, 0], ["Au", "4a", 0, 0, 0.25]], "relaxed_in": "r²SCAN", "starting_structure": "a calculated one from the Alexandria database"}, "values": {"sites": {"Ca1": {"Vzz_1e21_V_per_m2": 1.32, "asymmetry": 0.0, "isotope": "43Ca", "quadrupole_coupling_size_MHz": 1.3, "highest_NQR_line_MHz": 0.278}, "Ca2": {"Vzz_1e21_V_per_m2": 0.64, "asymmetry": 0.02, "isotope": "43Ca", "quadrupole_coupling_size_MHz": 0.631, "highest_NQR_line_MHz": 0.135}, "Cu": {"Vzz_1e21_V_per_m2": -2.25, "asymmetry": 0.38, "isotope": "63Cu", "quadrupole_coupling_size_MHz": 12.0, "highest_NQR_line_MHz": 6.12}, "Au": {"Vzz_1e21_V_per_m2": -14.2, "asymmetry": 0.0, "Vzz_axis": "along c", "isotope": "197Au", "quadrupole_coupling_size_MHz": 188, "highest_NQR_line_MHz": 93.9}}}, "ground_state": {"method": "r²SCAN", "program": "dft", "energy_above_hull_meV_per_atom": 11, "magnetic_order": "none"}, "notes_on_the_results": {"notes": ["By Löwdin's projections in the DFT code, Au's d orbitals hold 9.70 electrons, and dxy + dx²−y² − (dxz + dyz)/2 − dz² is 0.00, with z along the axis of Vzz. These counts move charge from anions to cations, so they compare only between sites with like neighbours, and to about 0.03 electron. A positive imbalance makes Vzz more positive, but uneven p orbitals, which aren't counted, often outweigh it.", "The gradient at Au is less sure than the known error says. Those of linear gold(I) were 11 to 38% too small, and those of square-planar gold(III) up to 1.9 mm/s off, most of all where the measured one is near zero.", "At Ca1, Ca2 and Cu, a coarser mesh of k-points may change the gradient by up to a quarter, or by 0.04 × 10²¹ V/m² where it is small."]}, "run_times": {"this_property": ["r²SCAN single point with electric field gradients (16 atoms, 432 k-points): 44 s on 4 vCPUs (Intel Xeon).", "r²SCAN single point with electric field gradients on a coarser k-mesh as a check (16 atoms, 200 k-points): 38 s on 4 vCPUs (Intel Xeon).", "r²SCAN single point (16 atoms, 200 k-points): 45 s on 4 vCPUs (AMD EPYC).", "Together these used 8.5 vCPU-minutes."]}}